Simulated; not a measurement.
{"material": "amorphous Zr₀.₆La₀.₄O₁.₁N₀.₄₇ on GaN", "family": "amorphous insulators on GaN and silicon carbide", "design": {"channel": "GaN", "host": "Zr", "guest": "La", "share": 0.4, "nitrogen": 0.3}, "what": "band alignment of amorphous Zr₀.₆La₀.₄O₁.₁N₀.₄₇ on GaN(0001)", "method": "The line-up is the mean of 10 stacks in r²SCAN, and the insulator's edges are the median of 6 vibrating cells in dielectric-dependent PBE0. All were quenched with the learned potential PET-MAD. The channel's edges are HSE06's, with spin–orbit coupling. The code is our DFT code, but for the channel's lattice and spin–orbit shift and the permittivity, which are VASP's. The interfaces are abrupt, with no interlayer. A stack has a gap if r²SCAN gives it over 0.3 eV at its one k-point. The others are averaged in, and the barriers are unsound if they are the majority. The optical permittivity is from r²SCAN in VASP.", "check_against_measurements": {"summary": "Barriers for holes were compared with 18 photoemission values from three groups, mostly of simple oxides on GaN. A change of insulator within one group's values was 0.63 eV off, against 1.03 eV for predicting no change, but among the metal oxides alone it was hardly better than predicting no change. Barriers for electrons failed the same check (1.6 eV off, no better than no change), and oxynitrides, the interface's own dipole and the other properties are unchecked.", "properties": {"barrier for holes": {"bar": "missed, with an error in a change of 0.63 eV, where 0.5 was allowed and predicting no change gives 1.03", "least_change_taken_as_resolved": "0.65 eV"}}, "failed": {"barrier for electrons": "an error in a change of 1.63 eV, against a bar of 0.50 and 1.60 for predicting no change"}}, "known_limit": "Against 12 measured cases on GaN and SiC, ten of this method's conduction edges were within about 0.8 eV, as often high as low. MgO's was about 3 eV too low, and that of an oxide of Al and Ti 1.5 eV too high. So a change in the barrier for electrons between insulators was no better than predicting none.", "caveats": ["By our own rule, a cell is partly crystallised if its cations' strongest Bragg peak is over half a perfect crystal's. Glassy ones have 0.15 to 0.4 of it, and some lie between.", "The hybrid's gaps of these glasses can miss those of real films by about 2 eV either way. Silica's is 9.9 eV against a measured 8.9 (Afanas'ev and Stesmans, 2000), and MgO's barriers on GaN are 2.3 eV for holes and 0.1 for electrons, against a measured 1.2 and 2.8 (Supardan and colleagues, 2019)."], "against_photoemission": "This very pair wasn't compared. In the check's ZrO₂ on GaN, the insulator's conduction edge over the channel's valence edge is 0.32 eV below one group's measured value, and the barrier for holes is 0.75 eV above one group's measured value. Nitrogen moves the valence edge, and this design may miss by another amount.", "percent_of_stacks_with_a_gap": 100.0, "channel_gap_ev": 3.154, "values": {"electron_barrier_ev": 1.148, "hole_barrier_ev": -0.295, "insulator_gap_ev": 4.008, "density_g_cm3": 5.594, "optical_permittivity": 5.084}, "standard_errors_of_sampling": {"electron_barrier_ev": 0.106, "hole_barrier_ev": 0.09, "insulator_gap_ev": 0.078, "density_g_cm3": 0.053, "optical_permittivity": 0.056}, "partly_crystallised_but_counted_with_the_rest": {"stacks": "1 of 10", "cells_of_the_glass": "0 of 6"}, "definitions": "The barrier for holes is the channel's valence edge less the insulator's, and that for electrons is the insulator's conduction edge less the channel's. By our own rule, the glass's valence edge passes over one filled level for every 20 anions, which in oxides usually puts it 0.2 to 0.7 eV under the highest, and with nitrogen can put it further. Its conduction edge passes over up to as many empty levels that are spread over fewer than ten atoms.", "run_times": ["r²SCAN and HSE06 on the channel's crystal in our DFT code (4 atoms): 11 s on 16 vCPUs (Intel Xeon).", "melt, quench and vibrations of the glass with PET-MAD, 6 runs (98 atoms): 1,452 to 1,570 s each on 4 vCPUs (AMD EPYC).", "r²SCAN relaxation of the glass in our DFT code, 6 runs (98 atoms): 128 to 1,403 s each on 16 vCPUs (AMD EPYC, Intel Xeon).", "levels of the glass in our DFT code, once with HSE06 and twice with dielectric-dependent PBE0, 6 runs (98 atoms): 231 to 624 s each on 16 vCPUs (AMD EPYC, Intel Xeon).", "melt and quench of the insulator on the channel with PET-MAD, 10 runs (278 atoms): 641 to 1,676 s each on 16 vCPUs (AMD EPYC, Intel Xeon).", "r²SCAN relaxation of the stack in our DFT code, 10 runs (368 atoms): 458 to 799 s each on 16 vCPUs (AMD EPYC, Intel Xeon)."]}